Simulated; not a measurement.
{"formula": "KTi2Cl6", "space_group": "C2/m", "property": "electric field gradients and quadrupole couplings", "method": {"name": "r²SCAN+U+rVV10 (U = 1.4 eV on Ti)", "program": "dft", "known_error": "In our tests on 74 crystals, none a known magnet or with a U, 83 quadrupole couplings lay typically 10% from the measured ones, but small ones can be far off, and in four salts with nearly degenerate d orbitals Fe's Mössbauer splittings were mostly 1.6 to 3 times too large."}, "notes": ["The gradients are for atoms at rest. Vzz is the tensor's principal value of largest size. A coupling is the size of eQVzz/h, for the isotope's tabulated quadrupole moment Q (Stone, IAEA, INDC(NDS)-0833, 2021). A site's number counts its element's sites in the structure's order.", "The gradients are those of the magnetic state, whose order, uneven filling of the orbitals or slight distortion can give a site a gradient or an asymmetry that the structure's symmetry forbids. Where it makes a site's atoms differ, the largest is given. An NQR line leaves out the hyperfine field of that order, which would split it.", "The remaining notes are on the crystal's structure and ground state.", "In our tests on five chlorides and bromides, the gap in r²SCAN with a U was up to 1.5 eV too narrow.", "r²SCAN+U+rVV10 can choose the wrong magnetic order, or give one to a crystal that really has none.", "A U can give moments to a compound with one d electron that really has none, as it does the metal SrVO₃, and VO₂, whose ions really pair.", "With a U, an order of the d orbitals can distort a crystal far more than it really does."], "caution": "The crystal's structure or ground state is in some doubt; see the notes after the results.", "structure": {"cell": {"a": 6.406, "b": 10.778, "c": 7.021, "beta": 90.55}, "sites": [["K", "2a", 0, 0, 0], ["Ti", "4h", 0, 0.341, 0.5], ["Cl", "4i", 0.369, 0, 0.7194], ["Cl", "8j", 0.1727, 0.176, 0.305]], "relaxed_in": "r²SCAN+U+rVV10 (U = 1.4 eV on Ti)", "starting_structure": "a calculated one from the Alexandria database"}, "values": {"sites": {"K": {"Vzz_1e21_V_per_m2": -1.6, "asymmetry": 0.12, "isotope": "39K", "quadrupole_coupling_size_MHz": 2.33, "highest_NQR_line_MHz": 1.17}, "Ti": {"Vzz_1e21_V_per_m2": 5.28, "asymmetry": 0.74, "isotope": "49Ti", "quadrupole_coupling_size_MHz": 31.5, "highest_NQR_line_MHz": 6.36}, "Cl1": {"Vzz_1e21_V_per_m2": -7.69, "asymmetry": 0.04, "Vzz_axis": "at 90° to its shortest bond (to Ti)", "isotope": "35Cl", "quadrupole_coupling_size_MHz": 15.2, "highest_NQR_line_MHz": 7.59}, "Cl2": {"Vzz_1e21_V_per_m2": -6.85, "asymmetry": 0.39, "Vzz_axis": "at 88° to its shortest bond (to Ti)", "isotope": "35Cl", "quadrupole_coupling_size_MHz": 13.5, "highest_NQR_line_MHz": 6.93}}}, "ground_state": {"method": "r²SCAN+U+rVV10", "program": "dft", "energy_above_hull_meV_per_atom": 7, "magnetic_order": "ferromagnetic", "kind_of_order_is_decided_in_this_method": false}, "notes_on_the_results": {"notes": ["By Löwdin's projections, Cl1's p orbital along the axis of Vzz holds 1.93 electrons, and the two across it 1.80 each on average; Cl2's p orbital along the axis of Vzz holds 1.93 electrons, and the two across it 1.82 each on average. These counts move charge from anions to cations, so they compare only between sites with like neighbours, and to about 0.03 electron. In our tests an imbalance of under 0.2 electron followed the gradient poorly.", "The remaining notes are on the crystal's structure and ground state.", "The crystal's relaxation began in space group P-31m with 9 atoms in the primitive cell, and didn't keep that symmetry.", "The magnetic order is undecided, since the lowest states are too close to rank with confidence.", "The electrons with a U may settle in several states, and this is the lowest that a search found in this cell."]}, "run_times": {"this_property": ["r²SCAN+U+rVV10 single point with electric field gradients (9 atoms, 192 k-points, spin-polarised): 17 s on 16 vCPUs (Intel Xeon).", "r²SCAN+U+rVV10 single point (9 atoms, 192 k-points, spin-polarised): 28 s on 16 vCPUs (Intel Xeon).", "Together these used 12 vCPU-minutes."]}}